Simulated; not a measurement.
{"material": "amorphous B₀.₉Ba₀.₁O₁.₂₄N₀.₁₄ on Ga₂AsSb", "family": "amorphous insulators on silicon, germanium and other cubic channels", "design": {"channel": "Ga2AsSb", "host": "B", "guest": "Ba", "share": 0.1, "nitrogen": 0.1}, "what": "one cell of amorphous B₀.₉Ba₀.₁O₁.₂₄N₀.₁₄", "formula": "Ba5B49N7O68", "method": "Quenched from the melt with the learned potential PET-MAD, which also gave the vibrations, and relaxed with its cell in r²SCAN (our DFT code). The gap with vibrations is from one snapshot, so its difference from the gap at rest is noisy. A gap is at Γ. It passes over one filled level for every 20 anions, and up to as many empty ones that are spread over fewer than ten atoms. The optical permittivity is from r²SCAN in VASP.", "check_against_measurements": {"summary": "This method failed its check, against internal photoemission from one group on 12 channels and photoemission from seven groups on silicon. Between channels, a change in the insulator's conduction edge over the channel's valence edge was 0.68 eV off (root mean square), where 0.5 was allowed and predicting no change gives 0.70. A change of insulator was 0.69 eV off for electrons, against 0.64, and 0.87 for holes, against 0.92. Without silica, both were about twice as far off as predicting no change. Against internal photoemission, the conduction edges of insulators other than silica lay 0.5 eV too low on silicon, on average, and 0.5 eV too high on germanium. Barriers for holes were 0.7 eV too high on average, and Al₂O₃'s and HfO₂'s on silicon 0.9 to 2.3 eV too high. Nine of the alloy channels weren't compared, SiGe among them. The channel's gap, which the barrier for electrons subtracts, is unchecked, as are the density, the permittivity and the bonds.", "properties": {}}, "caveats": ["By our own rule, a cell is partly crystallised if its cations' strongest Bragg peak is over half a perfect crystal's. Glassy ones have 0.15 to 0.4 of it, and some lie between.", "The hybrid's gaps of these glasses can miss those of real films by about 2 eV either way. Silica's is 9.9 eV against a measured 8.9 (Afanas'ev and Stesmans, 2000)."], "quench_ps": 14.4, "partly_crystallised": false, "density_g_cm3": 2.189, "optical_permittivity_zz": 2.273, "gap_ev": {"r2scan": 5.149, "hse06": 6.119, "dielectric_dependent_pbe0": 8.647, "dielectric_dependent_pbe0_with_vibrations": 8.233}, "cations": {"B": {"anions_around": 3.02, "median_bond_angstrom": 1.377}, "Ba": {"anions_around": 6.4, "median_bond_angstrom": 2.764}}, "largest_force_left_ev_angstrom": 0.102, "structure_from_learned_potential": {"lattice_angstrom": [[12.242, 0.0, 0.0], [0.0, 12.242, 0.0], [0.0, 0.0, 12.242]], "sites_fractional": [["O", 0.5454, 0.8934, 0.9077], ["O", 0.6201, 0.9663, 0.2808], ["B", 0.0193, 0.5314, 0.6666], ["N", 0.6223, 0.3673, 0.5271], ["O", 0.4499, 0.885, 0.2319], ["B", 0.2574, 0.5975, 0.8218], ["O", 0.5967, 0.5634, 0.4891], ["O", 0.6147, 0.6296, 0.3065], ["O", 0.8191, 0.3717, 0.9671], ["B", 0.632, 0.0268, 0.7185], ["O", 0.9673, 0.4422, 0.1472], ["B", 0.957, 0.1328, 0.502], ["O", 0.3419, 0.3161, 0.3432], ["B", 0.8856, 0.3981, 0.2143], ["O", 0.2243, 0.5005, 0.7803], ["B", 0.3768, 0.8817, 0.1496], ["O", 0.1022, 0.5437, 0.25], ["B", 0.4976, 0.8973, 0.8077], ["B", 0.5146, 0.8899, 0.0158], ["O", 0.0241, 0.8464, 0.4756], ["B", 0.4443, 0.1941, 0.4935], ["B", 0.1754, 0.5021, 0.3243], ["B", 0.38, 0.608, 0.9653], ["B", 0.8786, 0.6767, 0.6255], ["O", 0.1182, 0.4931, 0.6185], ["O", 0.6189, 0.0992, 0.803], ["B", 0.5116, 0.5613, 0.0938], ["O", 0.9737, 0.4773, 0.7493], ["O", 0.4184, 0.2778, 0.8161], ["B", 0.0067, 0.9293, 0.7589], ["B", 0.0892, 0.1832, 0.4412], ["N", 0.1129, 0.1845, 0.0301], ["O", 0.4905, 0.2006, 0.3906], ["O", 0.3922, 0.8509, 0.5699], ["O", 0.5866, 0.9181, 0.0953], ["O", 0.9003, 0.3925, 0.324], ["O", 0.8496, 0.0435, 0.2862], ["O", 0.6432, 0.5943, 0.8333], ["B", 0.9829, 0.8376, 0.5804], ["B", 0.9409, 0.0969, 0.2926], ["B", 0.5189, 0.3247, 0.8006], ["B", 0.5896, 0.2678, 0.981], ["O", 0.608, 0.4382, 0.3432], ["Ba", 0.7594, 0.438, 0.7449], ["O", 0.4091, 0.8619, 0.0421], ["B", 0.4201, 0.2869, 0.1129], ["B", 0.3012, 0.7903, 0.8072], ["N", 0.4362, 0.2844, 0.5689], ["O", 0.5402, 0.3822, 0.7059], ["O", 0.9856, 0.1407, 0.1898], ["O", 0.316, 0.0037, 0.6708], ["O", 0.7036, 0.04, 0.6359], ["O", 0.7962, 0.3586, 0.1647], ["O", 0.1453, 0.7256, 0.3878], ["B", 0.1283, 0.8178, 0.449], ["B", 0.2237, 0.1557, 0.0054], ["O", 0.0478, 0.1887, 0.5479], ["O", 0.143, 0.93, 0.0178], ["O", 0.2811, 0.2158, 0.9306], ["O", 0.6482, 0.1599, 0.9835], ["Ba", 0.7537, 0.9219, 0.4352], ["N", 0.3225, 0.3488, 0.1186], ["B", 0.5566, 0.9213, 0.208], ["O", 0.5942, 0.5793, 0.0222], ["B", 0.4322, 0.2574, 0.3141], ["B", 0.3291, 0.0972, 0.6123], ["B", 0.0678, 0.4811, 0.1662], ["N", 0.4653, 0.2573, 0.0092], ["B", 0.2441, 0.6733, 0.3951], ["Ba", 0.0139, 0.3576, 0.9092], ["O", 0.2789, 0.3858, 0.6366], ["B", 0.3157, 0.8196, 0.4951], ["O", 0.5623, 0.9355, 0.7199], ["O", 0.9818, 0.6276, 0.6206], ["O", 0.2789, 0.1908, 0.6465], ["O", 0.6399, 0.7497, 0.4598], ["O", 0.3976, 0.0969, 0.5231], ["N", 0.3959, 0.8532, 0.7695], ["O", 0.5292, 0.5041, 0.1862], ["B", 0.3892, 0.2472, 0.921], ["O", 0.4049, 0.5902, 0.0722], ["B", 0.051, 0.1573, 0.1118], ["B", 0.7557, 0.3581, 0.0536], ["B", 0.8333, 0.3519, 0.4056], ["B", 0.5864, 0.5258, 0.2767], ["O", 0.2533, 0.5654, 0.3706], ["O", 0.1437, 0.4524, 0.0834], ["O", 0.3337, 0.7251, 0.4382], ["O", 0.8831, 0.7898, 0.5933], ["B", 0.5719, 0.5989, 0.912], ["B", 0.7903, 0.1332, 0.6332], ["O", 0.786, 0.6319, 0.6533], ["B", 0.2343, 0.3083, 0.3664], ["O", 0.2266, 0.8311, 0.8766], ["O", 0.1903, 0.214, 0.4064], ["B", 0.8444, 0.0488, 0.8048], ["O", 0.844, 0.1392, 0.7396], ["O", 0.781, 0.0469, 0.8975], ["O", 0.9011, 0.9563, 0.7756], ["B", 0.3692, 0.9066, 0.6643], ["B", 0.2381, 0.4036, 0.1005], ["O", 0.46, 0.6227, 0.8883], ["B", 0.1501, 0.9052, 0.9091], ["O", 0.741, 0.2346, 0.6084], ["N", 0.9993, 0.1267, 0.3892], ["B", 0.6826, 0.1037, 0.8961], ["O", 0.4697, 0.2511, 0.2093], ["O", 0.1655, 0.3933, 0.3454], ["B", 0.5328, 0.3449, 0.5992], ["O", 0.8656, 0.0933, 0.545], ["B", 0.2053, 0.4593, 0.6756], ["Ba", 0.5894, 0.7032, 0.6625], ["Ba", 0.6807, 0.1625, 0.2202], ["O", 0.7602, 0.2657, 0.4017], ["B", 0.7305, 0.3061, 0.5194], ["O", 0.6467, 0.3313, 0.0616], ["O", 0.2741, 0.0673, 0.0557], ["B", 0.2276, 0.9678, 0.0796], ["B", 0.6097, 0.4565, 0.4539], ["O", 0.0799, 0.9542, 0.8398], ["O", 0.2171, 0.873, 0.4904], ["O", 0.2815, 0.6888, 0.7605], ["B", 0.3303, 0.2886, 0.6252], ["O", 0.8238, 0.3922, 0.5087], ["O", 0.0426, 0.8796, 0.6655], ["O", 0.2735, 0.6012, 0.9334], ["O", 0.2689, 0.9072, 0.1642], ["O", 0.6002, 0.3199, 0.8734], ["B", 0.619, 0.6539, 0.4178]]}, "structure_after_r2scan": {"lattice_angstrom": [[12.069, 0.352, 0.472], [0.352, 12.167, -0.096], [0.472, -0.096, 12.438]], "sites_fractional": [["O", 0.5488, 0.8724, 0.8955], ["O", 0.613, 0.9558, 0.2586], ["B", 0.0349, 0.5455, 0.6842], ["N", 0.6151, 0.3824, 0.5041], ["O", 0.4404, 0.8843, 0.2194], ["B", 0.3233, 0.5889, 0.8756], ["O", 0.5579, 0.5788, 0.4905], ["O", 0.6153, 0.6767, 0.3317], ["O", 0.8437, 0.3413, 0.9378], ["B", 0.6214, 0.0139, 0.7083], ["O", 0.9654, 0.4491, 0.1386], ["B", 0.9413, 0.1088, 0.4702], ["O", 0.3247, 0.3091, 0.3434], ["B", 0.8895, 0.3799, 0.191], ["O", 0.257, 0.5188, 0.8287], ["B", 0.3698, 0.8862, 0.1409], ["O", 0.0728, 0.5379, 0.2693], ["B", 0.4916, 0.8952, 0.8063], ["B", 0.5147, 0.8743, 0.0035], ["O", 0.9536, 0.847, 0.5449], ["B", 0.4411, 0.2114, 0.4967], ["B", 0.1388, 0.4975, 0.3473], ["B", 0.4785, 0.57, 0.9844], ["B", 0.8555, 0.638, 0.6178], ["O", 0.1489, 0.5687, 0.6808], ["O", 0.6047, 0.0884, 0.7935], ["B", 0.635, 0.5701, 0.0879], ["O", 0.9999, 0.4581, 0.7368], ["O", 0.4252, 0.3058, 0.8195], ["B", 0.9845, 0.9421, 0.7746], ["B", 0.0747, 0.1578, 0.4063], ["N", 0.1174, 0.2031, 0.0407], ["O", 0.4864, 0.2123, 0.3908], ["O", 0.3329, 0.8454, 0.6093], ["O", 0.5855, 0.9004, 0.0784], ["O", 0.8995, 0.3602, 0.2969], ["O", 0.8409, 0.0159, 0.2696], ["O", 0.7287, 0.5683, 0.8061], ["B", 0.906, 0.8165, 0.6447], ["B", 0.9325, 0.0672, 0.2689], ["B", 0.5296, 0.3406, 0.7923], ["B", 0.598, 0.2774, 0.9667], ["O", 0.6745, 0.4885, 0.3503], ["Ba", 0.7998, 0.3891, 0.7006], ["O", 0.406, 0.8541, 0.0347], ["B", 0.4254, 0.3031, 0.1164], ["B", 0.3105, 0.7912, 0.8332], ["N", 0.434, 0.3041, 0.5727], ["O", 0.5525, 0.3932, 0.695], ["O", 0.9717, 0.1105, 0.1639], ["O", 0.3081, 0.0299, 0.684], ["O", 0.6936, 0.022, 0.6215], ["O", 0.819, 0.3289, 0.1321], ["O", 0.0848, 0.7291, 0.4414], ["B", 0.0616, 0.8128, 0.5162], ["B", 0.2302, 0.1742, 0.0038], ["O", 0.0276, 0.1661, 0.513], ["O", 0.1521, 0.9368, 0.0074], ["O", 0.2865, 0.2471, 0.9404], ["O", 0.6492, 0.1616, 0.9612], ["Ba", 0.7264, 0.9081, 0.42], ["N", 0.3267, 0.3709, 0.1333], ["B", 0.5504, 0.9113, 0.1911], ["O", 0.7049, 0.5743, 0.9977], ["B", 0.4265, 0.2596, 0.313], ["B", 0.3243, 0.1215, 0.6254], ["B", 0.0579, 0.4905, 0.1738], ["N", 0.4724, 0.2803, 0.007], ["B", 0.1852, 0.6699, 0.4429], ["Ba", 0.0441, 0.3795, 0.9157], ["O", 0.2797, 0.4151, 0.667], ["B", 0.2514, 0.8078, 0.5525], ["O", 0.5547, 0.9253, 0.7143], ["O", 0.9699, 0.6218, 0.632], ["O", 0.2746, 0.2204, 0.6632], ["O", 0.5851, 0.7709, 0.5008], ["O", 0.3931, 0.1171, 0.5319], ["N", 0.3783, 0.8782, 0.7916], ["O", 0.6841, 0.5667, 0.1812], ["B", 0.3959, 0.2757, 0.9249], ["O", 0.5199, 0.5707, 0.0837], ["B", 0.0468, 0.154, 0.1049], ["B", 0.7768, 0.3391, 0.0264], ["B", 0.8225, 0.32, 0.3717], ["B", 0.6556, 0.5777, 0.2879], ["O", 0.1986, 0.5644, 0.4051], ["O", 0.1488, 0.4845, 0.0936], ["O", 0.2724, 0.7154, 0.4884], ["O", 0.8179, 0.7512, 0.642], ["B", 0.6668, 0.5703, 0.8962], ["B", 0.756, 0.1226, 0.5905], ["O", 0.785, 0.5698, 0.5863], ["B", 0.2142, 0.2972, 0.3581], ["O", 0.2, 0.8111, 0.8616], ["O", 0.1727, 0.1954, 0.3663], ["B", 0.8487, 0.0902, 0.754], ["O", 0.8059, 0.1654, 0.6859], ["O", 0.7892, 0.0644, 0.8477], ["O", 0.9512, 0.0393, 0.7302], ["B", 0.3397, 0.9218, 0.6897], ["B", 0.2451, 0.4324, 0.1102], ["O", 0.548, 0.5748, 0.8927], ["B", 0.1349, 0.8986, 0.9072], ["O", 0.6809, 0.2011, 0.5477], ["N", 0.9924, 0.0942, 0.3593], ["B", 0.6801, 0.1069, 0.8681], ["O", 0.4727, 0.2569, 0.2076], ["O", 0.1413, 0.387, 0.3616], ["B", 0.5325, 0.3614, 0.5901], ["O", 0.8428, 0.0777, 0.509], ["B", 0.2279, 0.5016, 0.7224], ["Ba", 0.5994, 0.6729, 0.6822], ["Ba", 0.6854, 0.1423, 0.1847], ["O", 0.7299, 0.2625, 0.3558], ["B", 0.704, 0.2891, 0.4781], ["O", 0.6622, 0.3344, 0.0409], ["O", 0.2816, 0.0745, 0.0283], ["B", 0.2323, 0.9803, 0.0617], ["B", 0.6164, 0.4827, 0.4502], ["O", 0.0496, 0.9465, 0.8586], ["O", 0.146, 0.858, 0.5665], ["O", 0.3541, 0.6849, 0.8269], ["B", 0.3304, 0.3143, 0.6413], ["O", 0.8218, 0.3326, 0.4805], ["O", 0.9466, 0.8456, 0.7396], ["O", 0.3663, 0.563, 0.972], ["O", 0.2638, 0.9308, 0.1543], ["O", 0.6122, 0.326, 0.8578], ["B", 0.583, 0.681, 0.4424]]}, "run_times": ["r²SCAN and HSE06 on the channel's crystal in our DFT code (8 atoms): 91 s on 16 vCPUs (AMD EPYC).", "melt, quench and vibrations of the glass with PET-MAD, 6 runs (129 atoms): 4,871 to 5,123 s each on 4 vCPUs (AMD EPYC).", "r²SCAN relaxation of the glass in our DFT code, 6 runs (129 atoms): 512 to 1,041 s each on 16 vCPUs (AMD EPYC, Intel Xeon).", "levels of the glass in our DFT code, once with HSE06 and twice with dielectric-dependent PBE0, 6 runs (129 atoms): 366 to 731 s each on 16 vCPUs (AMD EPYC, Intel Xeon).", "melt and quench of the insulator on the channel with PET-MAD, 10 runs (280 atoms): 645 to 3,245 s each on 16 vCPUs (AMD EPYC, Intel Xeon).", "r²SCAN relaxation of the stack in our DFT code, 10 runs (280 atoms): 314 to 651 s each on 16 vCPUs (AMD EPYC, Intel Xeon)."]}